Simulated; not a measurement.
{"formula": "Ca2La2Sb2N", "space_group": "I4/mmm", "property": "electric field gradients and quadrupole couplings", "method": {"name": "r²SCAN+rVV10", "program": "dft", "known_error": "In our tests on 74 crystals, 83 quadrupole couplings of various elements lay typically 10% from the measured ones, and within 25% four times in five, though small ones can be far off."}, "notes": ["The gradients are for atoms at rest. Vzz is the tensor's principal value of largest size. A coupling is the size of eQVzz/h, for the isotope's tabulated quadrupole moment Q (Stone, IAEA, INDC(NDS)-0833, 2021).", "Spin–orbit coupling is left out, which can move the gradients at and beside Sb. In our tests it moved some heavy elements' by next to nothing, and Bi's in Bi₂Se₃ by over half."], "caution": "Some of these results are doubtful; see the notes after them.", "values": {"sites": {"Ca": {"Vzz_1e21_V_per_m2": -7.98, "asymmetry": 0.13, "isotope": "43Ca", "quadrupole_coupling_size_MHz": 7.87, "highest_NQR_line_MHz": 1.68}, "La": {"Vzz_1e21_V_per_m2": -11.2, "asymmetry": 0.0, "isotope": "139La", "quadrupole_coupling_size_MHz": 55.7, "highest_NQR_line_MHz": 11.9}, "Sb": {"Vzz_1e21_V_per_m2": -2.34, "asymmetry": 0.0, "Vzz_axis": "along c (towards a neighbouring La)", "isotope": "121Sb", "quadrupole_coupling_size_MHz": 30.7, "highest_NQR_line_MHz": 9.2}, "N": {"Vzz_1e21_V_per_m2": 0.34, "asymmetry": 0.0, "isotope": "14N", "quadrupole_coupling_size_MHz": 0.168, "highest_NQR_line_MHz": 0.126}}}, "structure": {"cell": {"a": 4.782, "c": 16.461}, "sites": [["Ca", "4c", 0, 0.5, 0], ["La", "4e", 0, 0, 0.1576], ["Sb", "4e", 0, 0, 0.3615], ["N", "2a", 0, 0, 0]], "relaxed_in": "r²SCAN+rVV10", "starting_structure": "a calculated one from the Alexandria database"}, "ground_state": {"method": "r²SCAN+rVV10", "program": "dft", "energy_above_hull_meV_per_atom": 0, "magnetic_order": "none"}, "notes_on_the_results": {"notes": ["By Löwdin's projections, Sb's p orbital along the axis of Vzz holds 1.38 electrons, and the two across it 1.32 each on average. These counts move charge from anions to cations, so they compare only between sites with like neighbours, and to about 0.03 electron. In our tests an imbalance of under 0.2 electron followed the gradient poorly.", "At Ca, La and N, a coarser mesh of k-points may change the gradient by up to a quarter, or by 0.04 × 10²¹ V/m² where it is small."]}, "run_times": {"this_property": ["r²SCAN+rVV10 single point with electric field gradients, 2 runs (7 atoms): 10 s (1,125 k-points) and 15 s (2,304 k-points) on 16 vCPUs (AMD EPYC).", "r²SCAN+rVV10 single point (7 atoms, 512 k-points): 20 s on 4 vCPUs (AMD EPYC).", "Together these used 8.0 vCPU-minutes."]}}